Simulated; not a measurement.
{"material": "amorphous SiO₂/largely crystalline HfO₂ with an oxide layer of 75% Yb and 25% Mg", "family": "dipole layers between amorphous silica and largely crystalline hafnia", "design": {"dopant": "Mg", "codopant": "Yb", "share": 75}, "added_cations_1e14_per_cm2": {"Mg": 1.81, "Yb": 5.44}, "method": "Learned potentials made this structure. NEP89 quenched the two films, and PET-MAD relaxed them, and then, with every mass set to 25 u, melted the middle of the stack at 5000 K, held it at 3200 K for 4.5 ps, cooled it to 1400 K in 9 ps and then to 100 K, and relaxed it. r²SCAN in VASP at 420 eV (PAW, Γ point, dipole correction) then relaxed it for up to 12 steps, towards 0.12 eV/Å. Atoms tagged 0 stayed where the potentials put them, and those tagged 2 moved as one body. A threshold shift is the vacuum step of a blank, which is the same stack with a layer of HfO₂, less this stack's. The learned potential is poor for open 4f shells, so it melted Lu in place of Yb, and only the DFT relaxation tells the two apart. There Yb is trivalent, with its 4f electrons held in the core, so their levels are left out of the gap. Our DFT code has no PAW file of Eu, Gd or Yb with 4f in the core, so VASP calculated these cells. The undoped ones are our DFT code's.", "check_against_measurements": "This method missed its check: for six elements, differences between mean shifts were 0.32 V off, where 0.25 was allowed and predicting no change gives 0.44. That supports a large change's direction, and not its size. The other quantities are unchecked. No measured shift was compared for Yb.", "limits": "There is no silicon channel, gate metal or fixed charge, and the layer was put at the interface by hand. The potentials have no explicit long-range electrostatics. PET-MAD's energies favour large dipoles more than r²SCAN's do, so it probably exaggerates differences between layers. The slab's free faces can set its gap. The melt's height is fixed by an assumed volume for each oxide, which the added thickness mostly repeats.", "note": "This is one small glass. Its step scatters from glass to glass by 0.6 to 1.2 V, depending on the layer, so only the mean of many is a prediction. A state's shares are of its weight inside VASP's PAW spheres, and another division would give other shares.", "zero_of_the_shifts": "The blank only adds HfO₂ to HfO₂, which should shift nothing, yet its vacuum step lies 0.26 ± 0.05 V from that of the stack with no layer, for an unknown cause. So the zero of these shifts is unsure by about that much, and those from the blank were mostly more negative than the measured ones.", "threshold_shift_of_all_cells_V": {"mean": -0.277, "standard_error": 0.067, "cells": 126, "mean_from_the_stack_with_no_layer": -0.003}, "r2SCAN": {"vacuum_step_hafnia_less_silica_eV": -1.571, "slab_gap_eV": 3.812, "highest_filled_state_shares": {"O": 0.98, "Si": 0.01, "Hf": 0.0, "Yb": 0.0, "Mg": 0.01}, "lowest_empty_state_shares": {"O": 0.14, "Si": 0.0, "Hf": 0.86, "Yb": 0.0, "Mg": 0.0}, "threshold_shift_V": 0.516, "largest_force_left_eV_per_angstrom": 0.135, "dopants": {"Mg": {"effective_coordination_number": 3.54, "oxygen_bond_angstrom": 2.029, "share_of_its_oxygens_on_Si": 1.0, "share_of_its_oxygens_on_Hf": 0.0}, "Yb": {"effective_coordination_number": 5.15, "oxygen_bond_angstrom": 2.211, "share_of_its_oxygens_on_Si": 0.55, "share_of_its_oxygens_on_Hf": 0.5}}, "Si_O_Si_bridges": 40, "oxygens_on_one_Si": 16, "O_O_bonds": 0}, "structure_from_the_learned_potentials": {"cell_angstrom": [10.5, 10.5, 29.0], "elements": "O Si O O O Si Si Si Si O O Si O O Si O O Si O O O Si O O O O O Si Si Si O O O O O Si O Si O Si O O O Si Si O O O Si Si O O Si O Si O O O O O O Si O O Si O O O O O O Si Hf O O Hf O Hf O Hf O O Hf O Hf O O O O O Hf Hf Hf O O Hf O O O Hf O Hf O Hf O O O O Hf Hf Hf Hf O Hf O O O Hf O O O O O Hf O Hf O O O O Hf O O O O Hf O O O O O Hf O O Yb O O O Mg O Yb Yb Yb O O O Mg Yb O O Yb O O", "tags": "0001011010000111101011011110001101000101110000011001111010000110010101112222112111222211111122212211222211112211122221122121221111122111212222111111111111111111111", "positions_angstrom": [[9.705, 2.914, 5.577], [5.353, 4.503, 6.988], [2.316, 9.972, 6.101], [5.98, 3.831, 10.957], [0.91, 6.389, 7.917], [8.526, 5.92, 12.588], [6.747, 0.778, 12.651], [0.956, 6.766, 6.318], [10.032, 6.968, 15.196], [6.154, 0.969, 8.183], [7.594, 1.298, 6.015], [10.492, 2.656, 8.727], [0.578, 3.699, 7.632], [7.744, 8.817, 10.103], [4.837, 2.67, 11.234], [1.773, 7.419, 10.271], [1.716, 9.982, 10.66], [9.18, 1.547, 6.353], [4.951, 9.882, 10.248], [6.654, 5.392, 6.608], [1.163, 4.627, 12.083], [1.995, 9.945, 14.443], [1.204, 1.643, 9.105], [0.798, 0.644, 14.607], [7.044, 5.951, 13.163], [9.376, 9.336, 12.142], [9.086, 4.383, 12.374], [7.882, 5.614, 7.614], [3.874, 9.891, 6.638], [2.011, 6.292, 9.103], [9.581, 6.661, 13.636], [6.324, 6.359, 10.159], [5.508, 2.968, 6.47], [9.493, 8.428, 15.641], [10.183, 0.298, 6.004], [0.75, 9.684, 6.567], [4.953, 0.424, 5.935], [7.698, 7.236, 9.921], [9.308, 1.839, 7.952], [2.71, 4.75, 11.533], [9.73, 0.146, 9.98], [3.455, 3.306, 11.756], [0.666, 5.363, 5.495], [6.073, 1.426, 6.617], [3.725, 6.947, 6.8], [9.153, 5.271, 6.769], [5.13, 4.514, 8.609], [2.42, 4.935, 9.899], [10.392, 3.65, 11.746], [10.303, 4.247, 6.31], [4.221, 5.457, 6.343], [10.119, 3.346, 10.166], [0.788, 0.124, 9.533], [10.046, 3.059, 15.021], [6.284, 4.786, 9.704], [3.804, 10.355, 8.202], [0.253, 2.29, 12.613], [2.442, 7.147, 5.864], [4.506, 8.368, 6.563], [0.769, 9.697, 8.2], [0.193, 8.203, 6.101], [8.586, 9.961, 10.873], [6.27, 9.868, 13.319], [7.91, 7.113, 8.264], [4.909, 0.551, 9.152], [1.102, 8.923, 13.603], [7.689, 4.542, 8.835], [4.478, 1.94, 9.853], [3.37, 6.848, 8.397], [3.362, 10.49, 13.767], [8.716, 6.622, 11.074], [0.693, 2.242, 14.194], [0.739, 6.64, 23.067], [0.731, 2.638, 21.498], [0.739, 5.163, 21.683], [4.237, 1.386, 23.079], [2.476, 1.278, 19.68], [2.35, 10.463, 18.113], [2.489, 5.489, 23.499], [0.892, 2.655, 19.337], [4.533, 3.851, 17.734], [4.794, 6.755, 17.588], [5.986, 4.049, 21.972], [5.989, 0.238, 23.505], [0.735, 1.383, 23.078], [7.735, 10.416, 21.684], [0.639, 3.991, 17.734], [2.489, 3.831, 19.846], [8.86, 0.606, 16.046], [9.773, 6.438, 19.257], [4.048, 2.572, 19.235], [4.235, 7.791, 19.316], [7.737, 6.639, 23.069], [4.234, 7.887, 21.491], [0.737, 10.418, 21.677], [5.902, 5.25, 18.267], [2.486, 2.68, 23.453], [7.732, 2.639, 21.493], [0.748, 9.038, 17.805], [6.148, 10.246, 18.057], [5.99, 7.929, 23.446], [7.736, 1.388, 23.077], [4.238, 10.414, 21.69], [2.487, 4.047, 21.977], [2.456, 9.093, 19.868], [4.222, 9.403, 18.049], [2.435, 6.913, 18.555], [7.738, 3.539, 17.643], [5.987, 9.301, 21.974], [9.486, 9.304, 21.963], [9.441, 10.085, 17.632], [9.311, 4.93, 18.008], [7.514, 0.604, 11.243], [4.238, 6.634, 23.074], [2.481, 7.932, 23.444], [9.479, 2.683, 23.455], [7.733, 7.889, 21.484], [0.806, 7.795, 19.371], [0.422, 1.035, 18.178], [9.488, 5.494, 23.497], [4.236, 5.163, 21.684], [9.588, 5.645, 16.113], [9.487, 7.934, 23.434], [4.895, 9.604, 14.694], [4.234, 2.635, 21.494], [2.486, 9.3, 21.969], [5.904, 6.54, 19.807], [8.083, 0.757, 18.64], [7.654, 6.156, 17.962], [6.073, 9.044, 19.806], [7.756, 7.667, 19.377], [9.488, 0.239, 23.495], [5.987, 5.488, 23.497], [9.45, 8.988, 19.776], [3.325, 5.096, 15.544], [7.539, 2.475, 19.395], [2.482, 0.237, 23.498], [5.751, 0.197, 16.124], [7.736, 5.166, 21.681], [0.739, 7.888, 21.48], [5.984, 2.68, 23.448], [9.485, 4.051, 21.978], [5.992, 3.834, 19.848], [9.434, 3.526, 19.734], [3.075, 7.158, 16.304], [5.731, 1.384, 19.163], [7.882, 1.3, 13.696], [2.595, 9.456, 15.901], [0.776, 8.522, 11.715], [4.655, 7.634, 14.822], [1.146, 4.576, 15.722], [9.38, 10.001, 14.206], [7.884, 2.553, 15.4], [3.365, 1.599, 17.388], [5.939, 3.63, 15.027], [7.678, 8.898, 17.763], [3.274, 8.901, 10.01], [5.094, 5.651, 13.914], [2.085, 2.896, 14.681], [3.64, 5.763, 12.357], [4.066, 3.05, 15.821], [5.482, 1.766, 12.419], [1.138, 6.732, 15.4]]}, "structure_after_r2SCAN": {"cell_angstrom": [10.5, 10.5, 29.0], "elements": "O Si O O O Si Si Si Si O O Si O O Si O O Si O O O Si O O O O O Si Si Si O O O O O Si O Si O Si O O O Si Si O O O Si Si O O Si O Si O O O O O O Si O O Si O O O O O O Si Hf O O Hf O Hf O Hf O O Hf O Hf O O O O O Hf Hf Hf O O Hf O O O Hf O Hf O Hf O O O O Hf Hf Hf Hf O Hf O O O Hf O O O O O Hf O Hf O O O O Hf O O O O Hf O O O O O Hf O O Yb O O O Mg O Yb Yb Yb O O O Mg Yb O O Yb O O", "tags": "0001011010000111101011011110001101000101110000011001111010000110010101112222112111222211111122212211222211112211122221122121221111122111212222111111111111111111111", "positions_angstrom": [[9.705, 2.914, 5.577], [5.353, 4.503, 6.988], [2.316, 9.972, 6.101], [5.924, 3.862, 10.966], [0.91, 6.389, 7.917], [8.51, 6.026, 12.46], [6.692, 0.824, 12.475], [0.956, 6.766, 6.318], [9.97, 7.064, 15.011], [6.154, 0.969, 8.183], [7.594, 1.298, 6.015], [10.492, 2.656, 8.727], [0.578, 3.699, 7.632], [7.607, 8.887, 9.972], [4.767, 2.701, 11.188], [1.747, 7.403, 10.273], [1.615, 9.961, 10.671], [9.18, 1.547, 6.353], [4.907, 9.916, 10.286], [6.654, 5.392, 6.608], [1.116, 4.677, 12.06], [1.882, 9.973, 14.187], [1.204, 1.643, 9.105], [0.701, 0.668, 14.424], [7.04, 6.09, 13.046], [9.214, 9.382, 11.989], [9.036, 4.476, 12.278], [7.882, 5.614, 7.614], [3.874, 9.891, 6.638], [2.011, 6.292, 9.103], [9.587, 6.802, 13.435], [6.305, 6.374, 10.141], [5.508, 2.968, 6.47], [9.383, 8.497, 15.48], [10.183, 0.298, 6.004], [0.75, 9.684, 6.567], [4.953, 0.424, 5.935], [7.636, 7.298, 9.868], [9.308, 1.839, 7.952], [2.657, 4.762, 11.473], [9.669, 0.185, 9.877], [3.377, 3.309, 11.722], [0.666, 5.363, 5.495], [6.073, 1.426, 6.617], [3.725, 6.947, 6.8], [9.153, 5.271, 6.769], [5.13, 4.514, 8.609], [2.37, 4.901, 9.85], [10.338, 3.722, 11.669], [10.303, 4.247, 6.31], [4.221, 5.457, 6.343], [10.087, 3.421, 10.102], [0.748, 0.132, 9.519], [9.972, 3.104, 14.83], [6.28, 4.794, 9.702], [3.804, 10.355, 8.202], [0.175, 2.317, 12.452], [2.442, 7.147, 5.864], [4.506, 8.368, 6.563], [0.769, 9.697, 8.2], [0.193, 8.203, 6.101], [8.47, 10.034, 10.71], [6.277, 9.898, 13.149], [7.91, 7.113, 8.264], [4.909, 0.551, 9.152], [0.933, 8.938, 13.439], [7.689, 4.542, 8.835], [4.458, 1.966, 9.802], [3.37, 6.848, 8.397], [3.233, 10.475, 13.444], [8.727, 6.728, 10.964], [0.611, 2.26, 14.024], [0.592, 6.648, 22.703], [0.584, 2.646, 21.135], [0.592, 5.171, 21.319], [4.09, 1.394, 22.715], [2.345, 1.307, 19.347], [2.222, 10.502, 17.795], [2.342, 5.497, 23.135], [0.752, 2.683, 18.997], [4.404, 3.893, 17.428], [4.698, 6.805, 17.285], [5.839, 4.057, 21.609], [5.842, 0.246, 23.141], [0.588, 1.391, 22.715], [7.588, 10.424, 21.321], [0.507, 4.034, 17.438], [2.346, 3.848, 19.504], [8.718, 0.667, 15.81], [9.65, 6.494, 18.898], [3.899, 2.599, 18.896], [4.117, 7.831, 18.987], [7.59, 6.647, 22.706], [4.086, 7.894, 21.127], [0.59, 10.426, 21.313], [5.763, 5.284, 17.96], [2.339, 2.688, 23.089], [7.585, 2.647, 21.129], [0.632, 9.095, 17.493], [6.009, 10.292, 17.739], [5.842, 7.937, 23.083], [7.589, 1.395, 22.713], [4.091, 10.422, 21.326], [2.34, 4.055, 21.613], [2.318, 9.125, 19.529], [4.092, 9.444, 17.732], [2.322, 6.962, 18.229], [7.634, 3.551, 17.321], [5.84, 9.309, 21.611], [9.339, 9.312, 21.599], [9.306, 10.113, 17.367], [9.184, 4.959, 17.71], [7.404, 0.704, 11.033], [4.09, 6.642, 22.71], [2.334, 7.94, 23.08], [9.332, 2.691, 23.091], [7.586, 7.897, 21.12], [0.69, 7.829, 19.019], [0.281, 1.066, 17.874], [9.341, 5.502, 23.133], [4.089, 5.171, 21.32], [9.49, 5.703, 15.844], [9.34, 7.942, 23.07], [4.79, 9.677, 14.403], [4.086, 2.643, 21.13], [2.338, 9.308, 21.605], [5.773, 6.571, 19.493], [7.931, 0.768, 18.363], [7.52, 6.159, 17.665], [5.926, 9.072, 19.469], [7.612, 7.697, 19.029], [9.341, 0.247, 23.131], [5.84, 5.495, 23.134], [9.308, 9.02, 19.425], [3.249, 5.165, 15.262], [7.393, 2.498, 19.056], [2.335, 0.245, 23.134], [5.594, 0.301, 15.834], [7.589, 5.174, 21.318], [0.592, 7.896, 21.116], [5.837, 2.688, 23.084], [9.338, 4.059, 21.614], [5.869, 3.867, 19.511], [9.292, 3.566, 19.407], [3.02, 7.235, 16.01], [5.591, 1.442, 18.803], [7.848, 1.383, 13.465], [2.525, 9.509, 15.628], [0.593, 8.452, 11.589], [4.605, 7.73, 14.572], [1.071, 4.65, 15.466], [9.253, 10.045, 14.007], [7.823, 2.625, 15.164], [3.214, 1.654, 17.071], [5.869, 3.761, 14.78], [7.512, 8.928, 17.44], [3.218, 8.943, 10.087], [5.085, 5.717, 13.744], [2.001, 2.927, 14.482], [3.621, 5.8, 12.208], [3.987, 3.096, 15.525], [5.384, 1.771, 12.368], [1.062, 6.814, 15.24]]}, "run_times": ["melt and quench of 2 cells with the learned potential PET-MAD, 64 runs (163 atoms): 2,110 to 5,695 s each on 4 vCPUs (AMD EPYC, Intel Xeon).", "r²SCAN relaxation in VASP, 128 runs (163 atoms): 940 to 15,876 s each on 16 vCPUs (AMD EPYC, Intel Xeon).", "HSE06 single point in VASP, 4 runs (163 atoms): 1,570 to 2,206 s each on 16 vCPUs (AMD EPYC)."]}